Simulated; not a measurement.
{"material": "amorphous Si₄₅Te₅₅", "family": "selector and phase-change alloys", "design": {"base": "Te", "second": "Si", "second_percent": 45, "third": null, "third_percent": 0, "fourth": null, "fourth_percent": 0}, "nominal_atomic_percent": {"Si": 45.0, "Te": 55.0}, "method": "One cell of this glass, which learned potentials quenched from the melt and DFT then relaxed. One cell's values scatter about the glass's. The melts were cooled under a load, which was chosen to bring six trial glasses near their measured densities. So fast a quench leaves more disorder than a real glass has, and the composition may really crystallise or unmix. VASP then calculated the cells in r²SCAN+rVV10 at one k-point, without spin. A cell counts as relaxed if no force is over 0.15 eV/Å. A learned potential proposes how the ions follow a strain or a field, and directions in which it slides are pinned. That can leave one cell's modulus a fifth too high. The moduli are Voigt's averages, an upper bound. Neighbours are counted within 0.4 Å of the sum of their covalent radii but not across four-membered rings, and their means are over the atoms. The mean bond length averages each kind of bond's median. The formation energy is from the elements' crystals and molecules, whose runs had their own cutoff and k-meshes, with no correction. The electrons' responses are plain r²SCAN's. The spectrum is of independent electrons on a finer mesh, with the empty bands raised by HSE06's shift. Tauc's line is fitted where α is 100,000 to 400,000 per cm. The index is at 1550 nm, from that spectrum alone. The index leaves out the defects' absorption, below the Tauc gap or under 0.25 eV in r²SCAN. A nearly gapless cell's index can be a fifth from the others'.", "check_against_measurements": {"summary": "Against measurements on chalcogenide films and glasses, this method's mean error, and its root-mean-square error in a change, were: density 3% low and 4% (32 cases, and 1 with no value); Young's modulus 14% low and 20% (32 cases); index 7% high and 11% (18 cases); dielectric constant κ 4% high and 24% (8 cases, and 2 with no value); Tauc gap 22% low and 29% (27 cases). Over amorphous materials of all sorts, they were 1% high and 2% for 50 bond lengths, and 1% high and 13% for 53 coordination numbers. Between like materials the Tauc gap did no better than predicting no change. There were too few cases to judge dielectric constant κ. No formation energy or thermal conductivity was compared.", "properties": {"density": {"bar": "met", "least_change_taken_as_resolved": "10%"}, "Young's modulus": {"bar": "missed, with an error in a change of 20%, against a bar of 13% and 44% for predicting no change", "least_change_taken_as_resolved": "22%"}, "refractive index": {"bar": "missed, with an error in a change of 11%, against a bar of 3.5% and 22% for predicting no change", "least_change_taken_as_resolved": "13%"}, "mean bond length": {"bar": "missed, with an error in a change of 2.7% among films, against a bar of 2% and 22% for predicting no change", "least_change_taken_as_resolved": "4%"}, "mean coordination number": {"bar": "missed, with an error in a change of 13% (15% among films), against a bar of 10% and 69% for predicting no change", "least_change_taken_as_resolved": "17%"}}, "failed": {"Tauc gap, between like materials": "an error in a change of 29%, against a bar of 9% and 24% for predicting no change"}}, "atoms_in_the_cell": {"Si": 45, "Te": 55}, "density_g_per_cm3": 4.127, "youngs_modulus_gpa": 22.957, "mean_coordination": 2.9, "mean_bond_length_angstrom": 2.5, "formation_energy_ev_per_atom": 0.054, "refractive_index": 3.069, "tauc_gap_ev": 1.171, "bulk_modulus_gpa": 17.365, "shear_modulus_gpa": 8.97, "hse06_gap_between_levels_at_gamma_ev": 0.878, "failures": ["It gave no response to a field. Its ε∞ was very uneven or far too large, as a level in the gap can make it, and is left out."], "structure_from_the_learned_potential": {"cubic_cell_side_angstrom": 14.937, "positions_angstrom": {"Si": [[11.201, 12.629, 5.573], [2.773, 4.082, 6.875], [9.416, 2.836, 6.567], [3.047, 9.452, 6.315], [11.108, 12.134, 7.884], [7.983, 14.621, 6.825], [0.295, 8.566, 9.352], [3.596, 11.56, 9.867], [3.33, 0.466, 9.776], [6.021, 5.587, 12.497], [6.036, 2.79, 8.165], [2.242, 13.362, 9.232], [14.09, 1.724, 3.696], [0.956, 0.328, 6.527], [8.633, 7.965, 12.4], [3.071, 12.495, 14.594], [2.305, 10.144, 11.199], [13.656, 14.557, 6.565], [4.582, 14.634, 11.672], [9.68, 14.45, 5.122], [14.818, 10.809, 0.723], [11.8, 1.421, 12.315], [8.42, 6.897, 14.535], [8.037, 10.976, 5.651], [13.201, 1.91, 0.176], [11.362, 9.309, 11.152], [12.83, 1.575, 5.637], [8.394, 13.59, 3.297], [1.085, 9.056, 14.694], [14.578, 3.932, 2.962], [9.202, 1.191, 8.236], [12.579, 13.873, 8.538], [5.732, 0.074, 0.387], [10.883, 5.284, 4.264], [0.006, 10.456, 10.764], [6.537, 7.138, 0.961], [1.149, 8.628, 3.481], [11.169, 0.599, 9.44], [10.594, 1.704, 4.93], [9.874, 7.245, 3.368], [1.23, 2.389, 7.635], [7.584, 7.682, 3.743], [1.671, 6.716, 4.921], [10.07, 10.958, 4.445], [13.346, 9.858, 12.371]], "Te": [[13.448, 6.884, 9.479], [6.584, 9.344, 2.133], [1.091, 6.004, 7.286], [4.675, 0.723, 7.653], [6.528, 5.513, 2.901], [10.371, 3.227, 2.912], [4.218, 3.946, 11.881], [6.385, 12.418, 4.423], [10.584, 7.286, 0.889], [7.782, 2.461, 9.933], [8.074, 4.571, 13.563], [1.975, 7.396, 1.417], [14.92, 3.715, 0.489], [14.452, 7.753, 13.258], [7.005, 3.034, 5.818], [13.88, 3.435, 7.025], [14.001, 0.588, 13.155], [12.888, 11.538, 14.194], [10.964, 2.728, 14.275], [4.124, 3.782, 14.93], [12.188, 2.772, 10.226], [6.49, 0.735, 12.996], [0.634, 9.623, 7.057], [2.606, 10.635, 4.104], [2.414, 14.156, 12.855], [13.611, 12.655, 4.9], [10.32, 14.441, 11.566], [5.653, 12.441, 11.034], [14.701, 13.017, 10.167], [1.332, 2.012, 10.172], [13.832, 9.623, 2.704], [1.461, 0.766, 4.109], [4.67, 6.834, 14.253], [2.328, 13.182, 6.754], [4.07, 7.296, 5.465], [10.771, 6.897, 11.526], [2.027, 4.493, 3.719], [11.179, 8.764, 4.927], [9.286, 10.414, 12.132], [4.767, 10.476, 7.882], [3.241, 10.088, 13.617], [11.868, 9.785, 8.643], [1.255, 12.821, 1.361], [8.493, 12.267, 7.957], [9.784, 11.827, 2.099], [4.506, 4.705, 8.77], [6.701, 7.377, 10.844], [12.925, 0.238, 2.033], [10.472, 5.125, 6.774], [7.776, 0.616, 1.83], [13.311, 5.96, 3.794], [7.312, 8.575, 6.13], [2.52, 7.802, 10.348], [3.639, 1.252, 1.067], [5.391, 12.522, 0.605]]}}, "structure_relaxed_by_dft": {"cubic_cell_side_angstrom": 14.936, "positions_angstrom": {"Si": [[11.26, 12.652, 5.502], [2.858, 3.983, 6.871], [9.436, 2.847, 6.585], [3.013, 9.473, 6.271], [11.191, 12.094, 7.792], [8.028, 14.595, 6.815], [0.272, 8.641, 9.247], [3.59, 11.614, 9.824], [3.337, 0.525, 9.796], [6.02, 5.594, 12.479], [6.072, 2.787, 8.22], [2.26, 13.433, 9.21], [14.152, 1.797, 3.763], [0.97, 0.387, 6.578], [8.609, 7.992, 12.409], [3.039, 12.511, 14.575], [2.255, 10.21, 11.121], [13.708, 14.559, 6.506], [4.588, 14.655, 11.669], [9.727, 14.466, 5.116], [14.758, 10.812, 0.633], [11.717, 1.257, 12.392], [8.429, 6.92, 14.538], [8.092, 10.966, 5.671], [13.089, 1.835, 0.254], [11.448, 9.145, 11.022], [12.857, 1.601, 5.679], [8.417, 13.606, 3.315], [1.093, 9.082, 14.675], [14.554, 4.0, 2.965], [9.255, 1.164, 8.214], [12.628, 13.881, 8.458], [5.687, 0.042, 0.445], [10.874, 5.308, 4.296], [14.91, 10.537, 10.653], [6.551, 7.135, 0.968], [1.121, 8.636, 3.464], [11.213, 0.586, 9.416], [10.622, 1.714, 4.952], [9.885, 7.246, 3.35], [1.224, 2.41, 7.738], [7.63, 7.715, 3.777], [1.65, 6.734, 4.951], [10.089, 10.978, 4.411], [13.385, 9.759, 12.254]], "Te": [[13.424, 6.969, 9.546], [6.577, 9.344, 2.161], [1.181, 5.911, 7.336], [4.684, 0.749, 7.67], [6.553, 5.533, 2.949], [10.36, 3.256, 2.938], [4.203, 3.937, 11.893], [6.425, 12.404, 4.477], [10.604, 7.242, 0.881], [7.823, 2.372, 9.974], [8.108, 4.601, 13.523], [1.998, 7.42, 1.403], [14.652, 3.789, 0.47], [14.555, 7.719, 13.204], [7.024, 3.094, 5.867], [13.821, 3.407, 7.179], [13.9, 0.425, 13.296], [12.754, 11.352, 14.111], [10.758, 2.403, 14.4], [4.159, 3.757, 0.056], [12.202, 2.695, 10.381], [6.484, 0.709, 13.059], [0.561, 9.612, 6.918], [2.549, 10.684, 4.068], [2.415, 14.216, 12.864], [13.69, 12.645, 4.852], [10.318, 14.3, 11.464], [5.65, 12.461, 11.017], [14.672, 13.126, 10.187], [1.326, 2.005, 10.289], [13.808, 9.614, 2.634], [1.544, 0.896, 4.183], [4.677, 6.809, 14.262], [2.297, 13.204, 6.74], [4.079, 7.362, 5.381], [10.7, 6.809, 11.597], [2.014, 4.623, 3.572], [11.23, 8.802, 4.837], [9.358, 10.371, 11.989], [4.737, 10.529, 7.843], [3.201, 10.143, 13.525], [11.933, 9.706, 8.507], [1.171, 12.843, 1.283], [8.609, 12.283, 8.017], [9.77, 11.854, 2.061], [4.506, 4.681, 8.832], [6.667, 7.409, 10.839], [12.973, 0.247, 2.18], [10.455, 5.147, 6.811], [7.685, 0.647, 1.932], [13.32, 5.977, 3.934], [7.383, 8.576, 6.202], [2.513, 7.893, 10.196], [3.598, 1.221, 1.102], [5.341, 12.487, 0.64]]}}, "run_times": ["melt and quench on a learned NEP in LAMMPS, and an anneal on PET-MAD-S 1.6, 6 runs (100 atoms): 1,010 to 1,794 s each on 4 vCPUs (AMD EPYC).", "r²SCAN+rVV10 relaxation in VASP, 6 runs (100 atoms): 280 to 1,405 s each on 16 vCPUs (AMD EPYC, Intel Xeon).", "r²SCAN response to a field in VASP, 4 runs (100 atoms): 1,554 to 2,436 s each on 16 vCPUs (AMD EPYC).", "r²SCAN+rVV10 force constants in VASP, 4 runs (100 atoms): 499 to 874 s each on 16 vCPUs (AMD EPYC, Intel Xeon).", "r²SCAN+rVV10 elastic constants in VASP, 6 runs (100 atoms): 802 to 1,145 s each on 16 vCPUs (AMD EPYC, Intel Xeon).", "HSE06 levels in VASP, 4 runs (100 atoms): 128 to 228 s each on 16 vCPUs (AMD EPYC).", "r²SCAN optical spectrum in VASP, 4 runs (100 atoms): 357 to 575 s each on 16 vCPUs (AMD EPYC, Intel Xeon)."]}